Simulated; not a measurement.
{"formula": "Li2IrO3", "space_group": "C2/m", "property": "the optical frequencies, with the atoms that move in each", "method": {"name": "lattice dynamics at Γ, starting from the crystal as relaxed in optB88-vdW", "program": "VASP 6.6.1", "run_in": "optB88-vdW", "as_run": ["VASP calculated the vibrations at Γ from displacements in optB88-vdW, for the relaxed crystal, in its magnetic order."], "in_general": "The harmonic frequencies at the zone centre of the primitive cell are calculated in the ground state's own method and magnetic order, for a metal or an insulator. They leave out the longitudinal shift, anharmonicity and the rest of the zone, so they can't show that a crystal is stable. Against 15 or more crystals' measurements, r²SCAN's and HSE06's highest frequency was typically 2 or 3% off, more if soft. Our DFT code gives the force constants, or VASP the forces on displaced atoms, from which our own scripts take them. The scripts impose the crystal's symmetry and the acoustic sum rule, and find the modes.", "caveats": ["The ground state's runs didn't search the filling of the open d or f shell, so a state of lower energy, perhaps with a gap, may have been missed."]}, "notes": ["VASP calculated the vibrations at Γ from displacements in optB88-vdW, for the relaxed crystal, in its magnetic order."], "values": {"lowest_optical_vibration_at_Γ_in_cm⁻¹": 26, "highest_vibration_at_Γ_without_the_longitudinal_shift_in_cm⁻¹": 586}, "structure": {"cell": {"a": 5.078, "b": 8.976, "c": 5.123, "beta": 109.05}, "sites": [["Li", "2a", 0, 0, 0], ["Li", "2d", 0, 0.5, 0.5], ["Li", "4g", 0, 0.3406, 0], ["Ir", "4h", 0, 0.1686, 0.5], ["O", "4i", 0.2326, 0, 0.7335], ["O", "8j", 0.2496, 0.1702, 0.2593]], "relaxed_in": "optB88-vdW", "starting_structure": "a calculated one from the Open Quantum Materials Database"}, "notes_on_the_results": {"notes": ["Optical vibrations at Γ in cm⁻¹, each with the element that has the largest share of its kinetic energy: 26 (80% Ir), 151 (80% Ir), 156 (91% Ir), 187 (95% Li), 192 (94% Li), 224 (79% Li), 269 (81% O), 270 (96% O), 282 (96% Li), 287 (77% O), 301 (93% Li), 313 (93% Li), 314 (72% Li), 318 (90% O), 328 (71% Li), 330 (97% Li), 331 (74% O), 367 (89% Li), 378 (81% Li), 380 (96% O), 410 (87% Li), 440 (91% O), 474 (78% O), 479 (89% O), 486 (73% O), 491 (80% O), 493 (89% O), 509 (94% O), 521 (100% O), 522 (100% O), 525 (59% O), 527 (97% O), 586 (100% O).", "Each element's frequency in cm⁻¹, if one of its atoms moved in every primitive cell, all in step, with the other atoms held, as a root mean square over sites and directions: Li 320, Ir 212 and O 432. The root mean square of all the frequencies at Γ, with the three acoustic ones as zero, is 367 cm⁻¹."]}, "run_times": {"this_calculation": ["VASP, optB88-vdW forces in one displaced cell for Γ phonons, 26 runs (12 atoms, 900 k-points, spin-polarised): 8.2 to 42 min each on 16 vCPUs, summing to 7.9 h."]}}